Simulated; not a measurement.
{"formula": "Zr5Te4", "space_group": "I4/m", "property": "electric field gradients and quadrupole couplings", "method": {"name": "r²SCAN", "program": "dft", "known_error": "In our tests on 74 crystals, 83 quadrupole couplings of various elements lay typically 10% from the measured ones, and within 25% four times in five, though small ones can be far off."}, "notes": ["The gradients are for atoms at rest. Vzz is the tensor's principal value of largest size. A coupling is the size of eQVzz/h, for the isotope's tabulated quadrupole moment Q (Stone, IAEA, INDC(NDS)-0833, 2021). A site's number counts its element's sites in the structure's order.", "Spin–orbit coupling is left out, which can move the gradients at and beside Te. In our tests it moved some heavy elements' by next to nothing, and Bi's in Bi₂Se₃ by over half."], "caution": "Some of these results are doubtful; see the notes after them.", "values": {"sites": {"Zr1": {"Vzz_1e21_V_per_m2": -10.6, "asymmetry": 0.0, "Vzz_axis": "along c", "isotope": "91Zr", "quadrupole_coupling_size_MHz": 45.0, "highest_NQR_line_MHz": 13.5}, "Zr2": {"Vzz_1e21_V_per_m2": -4.94, "asymmetry": 0.28, "Vzz_axis": "at right angles to c", "isotope": "91Zr", "quadrupole_coupling_size_MHz": 21.0, "highest_NQR_line_MHz": 6.21}, "Te": {"Vzz_1e21_V_per_m2": 5.81, "asymmetry": 0.08}}}, "structure": {"cell": {"a": 10.86, "c": 3.882}, "sites": [["Zr", "2a", 0, 0, 0], ["Zr", "8h", 0.3092, 0.3691, 0], ["Te", "8h", 0.0529, 0.2795, 0]], "relaxed_in": "r²SCAN", "starting_structure": "a measured one from the Crystallography Open Database"}, "ground_state": {"method": "r²SCAN", "program": "dft", "energy_above_hull_meV_per_atom": 0, "magnetic_order": "none"}, "notes_on_the_results": {"notes": ["At Te, a coarser mesh of k-points may change the gradient by up to a quarter, or by 0.04 × 10²¹ V/m² where it is small."]}, "run_times": {"this_property": ["r²SCAN single point with electric field gradients, 2 runs (9 atoms): 13 s (1,029 k-points) and 25 s (2,187 k-points) on 16 vCPUs (Intel Xeon)."]}}